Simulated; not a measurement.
{"material": "amorphous Y₄₅Hf₂₁Si₂₀La₁₄ oxide", "family": "amorphous high-κ oxides", "design": {"base": "Y", "second": "Si", "second_percent": 20, "third": "La", "third_percent": 14, "fourth": "Hf", "fourth_percent": 21, "nitrogen": 0}, "nominal_atomic_percent": {"Hf": 7.76, "La": 5.18, "O": 63.03, "Si": 7.39, "Y": 16.64}, "method": "One cell of this glass, which learned potentials quenched from the melt and DFT then relaxed. One cell's values scatter about the glass's. Springs kept the hot anions from pairing. So fast a quench leaves more disorder than a real glass has, and the composition may really crystallise or unmix. VASP then calculated the cells in r²SCAN+rVV10 at one k-point, without spin. A cell counts as relaxed if no force is over 0.15 eV/Å. A learned potential proposes how the ions follow a strain or a field, and directions in which it slides are pinned. That can leave one cell's modulus a fifth too high. The moduli are Voigt's averages, an upper bound. Neighbours are counted within 1.32 times the cation's usual distance to its three nearest anions, and their means are over the cations. The mean bond length averages each kind of bond's median. The formation energy is from the elements' crystals and molecules, whose runs had their own cutoff and k-meshes, with no correction. The electrons' responses are plain r²SCAN's. The spectrum is of independent electrons on a finer mesh, with the empty bands raised by HSE06's shift. Tauc's line is fitted where α is 30,000 to 200,000 per cm, and no gap is given where it ends well below the cells' lowest transitions. The index is at 633 nm, from ε∞ in a finite field, with that spectrum's dispersion.", "check_against_measurements": {"summary": "Against measurements on dense films and bulk glasses of oxides and oxynitrides, this method's mean error, and its root-mean-square error in a change, were: density 1% low and 5% (45 cases); Young's modulus 18% low and 21% (29 cases); index 1% high and 3% (34 cases); dielectric constant κ 3% low and 37% (76 cases); Tauc gap 13% low and 23% (31 cases, and 1 with no value). Over amorphous materials of all sorts, they were 1% high and 2% for 50 bond lengths, and 1% high and 13% for 53 coordination numbers. No formation energy or thermal conductivity was compared.", "properties": {"density": {"bar": "met", "least_change_taken_as_resolved": "12%"}, "Young's modulus": {"bar": "missed, with an error in a change of 21% (23% among films), against a bar of 11% and 64% for predicting no change", "least_change_taken_as_resolved": "26%"}, "refractive index": {"bar": "missed, with an error in a change of 4.1% among films, against a bar of 3.5% and 19% for predicting no change", "least_change_taken_as_resolved": "7%"}, "dielectric constant κ": {"bar": "missed, with an error in a change of 37% (45% among films), against a bar of 15% and 90% for predicting no change", "least_change_taken_as_resolved": "57%"}, "Tauc gap": {"bar": "missed, with an error in a change of 23%, against a bar of 9% and 39% for predicting no change", "least_change_taken_as_resolved": "26%"}, "mean bond length": {"bar": "missed, with an error in a change of 2.7% among films, against a bar of 2% and 22% for predicting no change", "least_change_taken_as_resolved": "4%"}, "mean coordination number": {"bar": "missed, with an error in a change of 13% (15% among films), against a bar of 10% and 69% for predicting no change", "least_change_taken_as_resolved": "17%"}}}, "atoms_in_the_cell": {"Hf": 8, "La": 5, "O": 65, "Si": 8, "Y": 17}, "density_g_per_cm3": 5.713, "youngs_modulus_gpa": 114.489, "mean_coordination": 6.0, "mean_bond_length_angstrom": 2.203, "formation_energy_ev_per_atom": -3.651, "bulk_modulus_gpa": 81.325, "shear_modulus_gpa": 45.24, "failures": [], "structure_from_the_learned_potential": {"cubic_cell_side_angstrom": 11.267, "positions_angstrom": {"Hf": [[4.365, 10.075, 5.745], [10.864, 6.367, 1.754], [2.955, 4.853, 6.354], [4.614, 10.609, 0.112], [5.358, 4.454, 4.019], [0.144, 2.792, 8.443], [1.493, 8.134, 7.484], [2.565, 5.138, 2.358]], "La": [[7.162, 10.902, 8.03], [10.758, 10.567, 2.403], [4.87, 8.215, 2.725], [0.742, 11.119, 6.578], [6.958, 5.421, 7.126]], "O": [[2.954, 9.78, 10.341], [0.88, 5.715, 3.483], [9.696, 9.015, 4.308], [2.854, 7.135, 8.903], [1.141, 4.008, 6.881], [3.052, 9.408, 7.336], [7.572, 3.285, 0.107], [9.749, 4.601, 1.336], [5.41, 3.123, 9.952], [0.226, 6.713, 8.5], [0.205, 10.017, 0.196], [5.421, 10.681, 9.506], [1.24, 1.514, 1.064], [7.312, 7.721, 2.959], [7.614, 4.21, 8.998], [8.586, 10.159, 1.88], [5.427, 0.675, 6.59], [4.671, 5.547, 2.533], [1.888, 6.532, 6.097], [3.273, 3.484, 1.24], [5.009, 2.432, 4.622], [7.643, 1.236, 3.474], [10.625, 4.284, 9.703], [6.146, 3.333, 2.457], [8.453, 9.897, 6.318], [0.503, 9.627, 8.572], [10.156, 7.897, 6.844], [3.543, 4.748, 8.331], [10.169, 0.448, 4.565], [9.63, 1.617, 1.415], [7.196, 5.296, 4.198], [8.047, 7.345, 5.471], [1.03, 4.91, 1.019], [3.725, 2.735, 6.702], [3.548, 9.898, 1.747], [8.93, 6.844, 8.945], [1.679, 3.279, 9.843], [3.666, 8.554, 4.628], [0.62, 7.173, 11.199], [0.943, 9.037, 5.774], [9.463, 3.21, 4.551], [10.764, 1.493, 9.861], [5.517, 8.812, 0.331], [2.757, 7.124, 2.204], [5.705, 10.373, 4.096], [9.678, 5.322, 6.831], [3.044, 4.281, 4.252], [5.692, 9.308, 7.057], [6.433, 3.185, 6.713], [4.884, 5.368, 5.814], [2.789, 0.114, 5.405], [7.575, 1.483, 9.466], [0.38, 8.341, 2.428], [6.883, 6.138, 0.344], [8.484, 9.764, 10.305], [3.373, 1.341, 2.557], [0.577, 2.478, 4.595], [9.464, 7.226, 0.515], [6.132, 0.445, 0.894], [3.765, 5.618, 10.761], [10.451, 1.911, 6.743], [9.586, 6.215, 3.557], [1.668, 1.253, 8.231], [5.434, 6.646, 8.739], [3.393, 1.19, 11.04]], "Si": [[5.251, 2.238, 6.247], [4.052, 6.016, 9.226], [2.81, 1.916, 1.147], [10.352, 1.958, 5.086], [10.022, 6.547, 7.801], [8.072, 6.67, 3.935], [7.033, 2.949, 9.839], [9.163, 8.564, 5.744]], "Y": [[2.682, 2.021, 4.52], [5.61, 1.078, 2.893], [1.645, 7.792, 4.179], [11.015, 2.966, 0.335], [8.664, 5.317, 10.694], [8.229, 0.439, 0.166], [5.496, 4.523, 0.618], [1.363, 5.481, 10.065], [10.367, 8.577, 10.106], [3.492, 2.519, 9.018], [1.983, 8.652, 0.753], [8.385, 3.103, 2.544], [1.293, 0.108, 10.148], [7.59, 8.3, 0.728], [4.526, 8.828, 8.826], [7.962, 10.503, 4.071], [10.995, 4.749, 5.134]]}}, "structure_relaxed_by_dft": {"cubic_cell_side_angstrom": 11.25, "positions_angstrom": {"Hf": [[4.36, 10.045, 5.741], [10.849, 6.364, 1.743], [2.961, 4.844, 6.353], [4.603, 10.605, 0.106], [5.342, 4.446, 4.014], [0.131, 2.798, 8.423], [1.474, 8.116, 7.464], [2.566, 5.146, 2.345]], "La": [[7.167, 10.858, 8.043], [10.739, 10.564, 2.399], [4.863, 8.213, 2.715], [0.758, 11.102, 6.562], [6.958, 5.41, 7.118]], "O": [[2.938, 9.78, 10.313], [0.886, 5.713, 3.465], [9.696, 8.994, 4.284], [2.846, 7.135, 8.89], [1.153, 3.987, 6.886], [3.033, 9.405, 7.315], [7.571, 3.27, 0.11], [9.727, 4.602, 1.332], [5.398, 3.123, 9.94], [0.232, 6.698, 8.507], [0.185, 10.002, 0.188], [5.393, 10.679, 9.482], [1.233, 1.511, 1.067], [7.299, 7.703, 2.951], [7.61, 4.207, 8.989], [8.563, 10.148, 1.874], [5.416, 0.655, 6.583], [4.664, 5.553, 2.53], [1.867, 6.513, 6.093], [3.262, 3.49, 1.232], [5.011, 2.425, 4.623], [7.63, 1.235, 3.483], [10.608, 4.295, 9.684], [6.122, 3.325, 2.455], [8.494, 9.866, 6.339], [0.483, 9.615, 8.545], [10.198, 7.827, 6.794], [3.515, 4.745, 8.339], [10.149, 0.444, 4.565], [9.619, 1.613, 1.427], [7.187, 5.278, 4.19], [8.05, 7.331, 5.468], [1.027, 4.914, 1.016], [3.722, 2.73, 6.696], [3.533, 9.916, 1.74], [8.904, 6.838, 8.905], [1.662, 3.263, 9.851], [3.671, 8.51, 4.635], [0.615, 7.163, 11.178], [0.941, 9.03, 5.752], [9.452, 3.214, 4.537], [10.725, 1.497, 9.845], [5.491, 8.797, 0.322], [2.753, 7.132, 2.188], [5.695, 10.344, 4.084], [9.684, 5.263, 6.841], [3.049, 4.286, 4.247], [5.69, 9.27, 7.046], [6.43, 3.172, 6.723], [4.884, 5.355, 5.824], [2.786, 0.099, 5.351], [7.558, 1.476, 9.446], [0.38, 8.329, 2.413], [6.874, 6.127, 0.349], [8.447, 9.752, 10.265], [3.374, 1.354, 2.56], [0.582, 2.47, 4.599], [9.446, 7.223, 0.501], [6.126, 0.443, 0.895], [3.762, 5.631, 10.765], [10.416, 1.921, 6.74], [9.578, 6.206, 3.55], [1.656, 1.268, 8.219], [5.431, 6.633, 8.725], [3.392, 1.194, 11.028]], "Si": [[5.253, 2.224, 6.247], [4.045, 6.014, 9.224], [2.803, 1.922, 1.147], [10.332, 1.959, 5.082], [10.022, 6.507, 7.792], [8.061, 6.654, 3.931], [7.02, 2.943, 9.824], [9.188, 8.537, 5.73]], "Y": [[2.688, 2.031, 4.525], [5.597, 1.07, 2.892], [1.639, 7.784, 4.171], [10.993, 2.966, 0.333], [8.651, 5.311, 10.676], [8.224, 0.453, 0.168], [5.489, 4.518, 0.621], [1.37, 5.465, 10.051], [10.345, 8.565, 10.079], [3.48, 2.513, 9.01], [1.976, 8.646, 0.739], [8.363, 3.112, 2.543], [1.275, 0.117, 10.132], [7.579, 8.301, 0.716], [4.506, 8.819, 8.814], [7.946, 10.482, 4.077], [10.988, 4.749, 5.122]]}}, "run_times": ["melt and quench on the learned potential PET-MAD-S 1.6 (with VASP's single points, to correct its pressure), 6 runs (100 to 103 atoms): 6,099 to 10,372 s each on 4 vCPUs (AMD EPYC).", "r²SCAN+rVV10 relaxation in VASP, 6 runs (100 to 103 atoms): 522 to 2,539 s each on 16 vCPUs (AMD EPYC, Intel Xeon).", "r²SCAN response to a field in VASP, 4 runs (100 to 103 atoms): 2,263 to 3,492 s each on 16 vCPUs (AMD EPYC).", "r²SCAN+rVV10 force constants in VASP, 4 runs (100 to 103 atoms): 543 to 1,047 s each on 16 vCPUs (AMD EPYC, Intel Xeon).", "r²SCAN+rVV10 elastic constants in VASP, 6 runs (100 to 103 atoms): 974 to 1,623 s each on 16 vCPUs (AMD EPYC, Intel Xeon).", "HSE06 levels in VASP, 4 runs (100 to 103 atoms): 286 to 429 s each on 16 vCPUs (AMD EPYC).", "r²SCAN optical spectrum in VASP, 4 runs (100 to 103 atoms): 834 to 1,106 s each on 16 vCPUs (AMD EPYC)."]}